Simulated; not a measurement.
{"formula": "Tl2U2O7", "space_group": "C2/m", "property": "refractive index and optical absorption", "method": {"name": "r²SCAN by independent particles, moved to HSE06's gap, without excitons, local fields, phonons or spin–orbit coupling", "program": "dft", "known_error": "In our tests on 54 crystals with direct gaps over 1.2 eV, it missed the refractive index measured below the gap by 3% on average, while Abbe numbers were about a quarter too high, and absorption near the edge was often only half the measured."}, "notes": ["With an empty 5f shell, the real absorption can begin far under HSE06's gap. UO₃'s begins about 1 eV under it (Wei et al., Chem. Sci. 16, 6744, 2025), and uranyl salts absorb from 2.5 eV (Skrodzki et al., Sci. Rep. 8, 11629, 2018), though our HSE06 gives UO₂F₂ a gap of 5.0 eV. If p, d or f levels of Tl and uranium form a band edge, spin–orbit coupling mixes them, which can brighten a weak or forbidden transition, though not one that parity forbids, and can shrink the spread between polarisations. r²SCAN misplaces the f levels of uranium, so the transitions from or to them are unreliable.", "The onsets share the error of HSE06's gap. In our three tests on gaps that end in an empty f level, HSE06 without spin–orbit coupling lay 0 to 1.1 eV above the measured optical gap.", "The remaining notes are on the crystal's structure and ground state.", "Where empty 5f levels set the gap, that in r²SCAN can be far narrower than a hybrid functional's, and we haven't tested it against measurement.", "With spin–orbit coupling a gap in r²SCAN is usually too narrow, so it needn't be nearer the real one than the gap without."], "caution": "Some of these results are doubtful; see the notes after them.", "structure": {"cell": {"a": 14.393, "b": 4.325, "c": 6.926, "beta": 111.75}, "sites": [["Tl", "4i", 0.3861, 0, 0.545], ["U", "4i", 0.1478, 0, 0.9969], ["O", "2a", 0, 0, 0], ["O", "4i", 0.0984, 0, 0.7092], ["O", "4i", 0.1995, 0, 0.2892], ["O", "4i", 0.3086, 0, 0.0047]], "relaxed_in": "r²SCAN", "starting_structure": "a calculated one, made by putting other elements into a structure from the Materials Project or the Crystallography Open Database and relaxing it with the learned potential PET-OMat"}, "values": {"refractive_index_at_long_wavelengths": 2.1, "electronic_permittivity": 4.41, "refractive_index_at_589_nm": 2.17, "refractive_index_at_589_nm_by_polarisation": {"along b": 2.06, "at 51° from a": 2.22, "at 29° from c": 2.24}, "birefringence_at_long_wavelengths": 0.173, "birefringence_at_589_nm": 0.173, "abbe_number": 19, "onset_of_direct_absorption_at_1_per_μm_eV": 3.44, "onset_above_band_gap_eV": 0.3, "onset_of_direct_absorption_at_10_per_μm_eV": 3.83, "direct_absorption_at_589_nm_per_μm": 0, "efficiency_of_an_ideal_solar_cell_0.5_μm_thick_by_direct_absorption_percent": 1.7}, "ground_state": {"method": "r²SCAN", "program": "dft", "energy_above_hull_meV_per_atom": 33, "magnetic_order": "none"}, "notes_on_the_results": {"notes": ["Every transition is moved up by 1.42 eV, which makes the least direct gap 3.15 eV, as in HSE06. That is also its band gap, to within 0.02 eV.", "The transition across r²SCAN's least direct gap, at Γ, is forbidden or nearly so: its Kane energy 2|p|²/m is under 0.01 eV. The first transition at that point whose mean Kane energy is 1 eV or more lies 2.54 eV higher.", "Some polarisation reaches 1 per μm at 3.31 eV, and at 3.56 eV all of them do, a spread of 0.25 eV. The first polarisation lies perpendicular to the ab plane and the last perpendicular to the bc plane, 69° apart.", "Up to 10 eV, the mean ε₂, smoothed by 0.1 eV, has peaks of 2.4 at 4.1 eV, 4.0 at 5.7 eV and 5.7 at 8.4 eV.", "Sunlight (AM1.5G) offers 1.2 mA/cm² above the band gap of 3.14 eV, of which a film 500 nm thick on a mirror, with no reflection at its front, absorbs 0.7. With only the radiative loss of a perfect absorber with that gap, a film's efficiency would be 1.7%.", "Spin–orbit coupling, which is left out, narrows the least direct gap by 0.42 eV, and may move the onsets by as much. The Abbe number would be lower, with the edge so near to blue light. A solar cell's efficiency could be far from this one.", "The remaining notes are on the crystal's structure and ground state.", "The crystal lies 33 meV per atom above another structure of this formula, one built by analogy with a form of Ba₂U₂O₇, in space group Imma."]}, "run_times": {"this_property": ["HSE06 single point with band energies (11 atoms, 48 k-points, bands at 4 k-points): 96 s on 16 vCPUs (Intel Xeon).", "r²SCAN single point with independent-particle optics (11 atoms, 96 k-points, 48-point k-mesh for the optics, 112 bands, k·p interpolation between the k-points): 65 s on 4 vCPUs (Intel Xeon).", "r²SCAN single point with independent-particle optics (11 atoms, 96 k-points, 1 k-point for the optics, 42 empty bands): 14 s on 4 vCPUs (AMD EPYC).", "Together these used 31 vCPU-minutes."]}}